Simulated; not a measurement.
{"material": "amorphous SiO₂/largely crystalline HfO₂ with an oxide layer of 75% Lu and 25% Ga", "family": "dipole layers between amorphous silica and largely crystalline hafnia", "design": {"dopant": "Ga", "codopant": "Lu", "share": 75}, "added_cations_1e14_per_cm2": {"Ga": 1.81, "Lu": 5.44}, "method": "Learned potentials made this structure. NEP89 quenched the two films, and PET-MAD relaxed them, and then, with every mass set to 25 u, melted the middle of the stack at 5000 K, held it at 3200 K for 4.5 ps, cooled it to 1400 K in 9 ps and then to 100 K, and relaxed it. r²SCAN at 500 eV (PAW, Γ point, dipole correction) then relaxed it for up to 12 steps, towards 0.12 eV/Å. Atoms tagged 0 stayed where the potentials put them, and those tagged 2 moved as one body. The undoped stacks' and crystalline oxides' values were calculated beforehand in the DFT code, with the same PAW files. A threshold shift is the vacuum step of a blank, which is the same stack with a layer of HfO₂, less this stack's.", "check_against_measurements": "This method missed its check: for six elements, differences between mean shifts were 0.32 V off, where 0.25 was allowed and predicting no change gives 0.44. That supports a large change's direction, and not its size. The other quantities are unchecked. No measured shift was compared for Ga. No measured shift was compared for Lu.", "limits": "There is no silicon channel, gate metal or fixed charge, and the layer was put at the interface by hand. The potentials have no explicit long-range electrostatics. PET-MAD's energies favour large dipoles more than r²SCAN's do, so it probably exaggerates differences between layers. The slab's free faces can set its gap. The melt's height is fixed by an assumed volume for each oxide, which the added thickness mostly repeats.", "note": "This is one small glass. Its step scatters from glass to glass by 0.6 to 1.2 V, depending on the layer, so only the mean of many is a prediction. A state's shares are as the DFT code divides it among the atoms, and another division would give other shares.", "zero_of_the_shifts": "The blank only adds HfO₂ to HfO₂, which should shift nothing, yet its vacuum step lies 0.26 ± 0.05 V from that of the stack with no layer, for an unknown cause. So the zero of these shifts is unsure by about that much, and those from the blank were mostly more negative than the measured ones. This layer's mean shift is negative from the blank and positive from the stack with no layer, so the calculation doesn't show which way it moves a threshold.", "threshold_shift_of_all_cells_V": {"mean": -0.138, "standard_error": 0.07, "cells": 128, "mean_from_the_stack_with_no_layer": 0.127}, "r2SCAN": {"vacuum_step_hafnia_less_silica_eV": -0.463, "slab_gap_eV": 3.702, "highest_filled_state_shares": {"O": 0.95, "Si": 0.0, "Hf": 0.05, "Lu": 0.0, "Ga": 0.0}, "lowest_empty_state_shares": {"O": 0.55, "Si": 0.04, "Hf": 0.09, "Lu": 0.18, "Ga": 0.15}, "threshold_shift_V": -0.513, "largest_force_left_eV_per_angstrom": 0.073, "dopants": {"Ga": {"effective_coordination_number": 4.46, "oxygen_bond_angstrom": 1.923, "share_of_its_oxygens_on_Si": 0.0, "share_of_its_oxygens_on_Hf": 1.0}, "Lu": {"effective_coordination_number": 4.91, "oxygen_bond_angstrom": 2.2, "share_of_its_oxygens_on_Si": 0.41, "share_of_its_oxygens_on_Hf": 0.59}}, "Si_O_Si_bridges": 44, "oxygens_on_one_Si": 8, "O_O_bonds": 0}, "structure_from_the_learned_potentials": {"cell_angstrom": [10.5, 10.5, 29.0], "elements": "O O O O O O Si O Si Si Si O O O O O Si Si Si O O O O O O Si Si Si O O O Si O O O O Si O O O O Si O O O O Si Si O O Si Si O O Si O O O O O Si Si Si Si O O O Si O O O Si O O Hf O O Hf O Hf O O O Hf O Hf O O O O Hf O Hf Hf Hf Hf O O O O O O Hf O O O Hf O Hf O O O O Hf O O Hf Hf O O O Hf O O Hf O Hf O O O Hf Hf O O O Hf Hf O O O O Hf O O Lu Lu Lu Lu O O Ga Lu O O O O O O O O O Lu Ga O", "tags": "10111001101101000101001001100010000101111001000010001111001111100101010121112212222122111221211121121122211112112222121221122112211122122111222111111111111111111111", "positions_angstrom": [[8.24, 2.631, 10.07], [5.072, 6.774, 6.637], [4.899, 7.051, 10.1], [7.97, 4.402, 11.993], [2.671, 10.102, 12.407], [7.881, 7.636, 6.299], [1.552, 8.604, 6.642], [7.466, 6.951, 10.899], [4.63, 5.46, 9.695], [4.148, 9.952, 6.474], [9.334, 0.648, 13.668], [2.785, 6.934, 11.997], [2.979, 3.093, 6.544], [5.496, 0.158, 12.115], [3.766, 5.393, 8.366], [9.77, 1.144, 8.731], [4.413, 2.364, 6.775], [6.956, 7.406, 12.36], [8.202, 1.289, 9.135], [4.174, 4.854, 11.12], [1.189, 4.68, 8.126], [5.832, 3.13, 6.467], [0.158, 0.304, 12.763], [2.469, 7.542, 7.506], [9.342, 5.638, 5.578], [1.18, 6.849, 11.705], [7.068, 10.487, 11.763], [9.357, 4.074, 6.025], [6.7, 7.83, 8.491], [0.802, 9.751, 7.505], [1.042, 6.609, 10.097], [0.252, 5.694, 8.987], [4.373, 0.968, 5.927], [9.897, 6.681, 7.986], [2.63, 5.498, 6.043], [6.215, 5.217, 9.294], [3.447, 0.871, 8.928], [10.265, 3.181, 11.906], [3.738, 0.779, 10.462], [4.423, 4.737, 16.25], [0.676, 8.348, 12.252], [7.42, 2.819, 6.747], [1.883, 1.278, 8.745], [3.805, 1.96, 12.917], [0.444, 3.66, 5.937], [4.423, 2.023, 8.364], [1.805, 4.212, 6.669], [0.62, 0.262, 8.745], [8.049, 0.92, 12.654], [3.784, 10.035, 8.067], [9.432, 7.019, 6.446], [6.34, 7.835, 6.913], [7.283, 8.966, 12.365], [9.691, 4.833, 9.882], [6.475, 6.801, 9.663], [3.332, 7.199, 15.485], [8.34, 2.939, 5.339], [7.462, 1.465, 7.68], [5.403, 6.927, 12.739], [7.484, 0.171, 10.155], [3.934, 0.661, 12.034], [9.107, 3.726, 10.948], [4.033, 5.987, 12.326], [3.541, 6.37, 7.092], [8.438, 3.956, 7.423], [8.935, 9.815, 14.53], [2.795, 9.296, 5.769], [7.756, 4.862, 13.522], [5.598, 9.187, 6.349], [0.808, 10.036, 10.246], [0.24, 7.899, 5.903], [1.112, 9.892, 11.845], [7.832, 3.001, 21.643], [4.277, 2.817, 18.297], [2.313, 6.548, 19.526], [1.247, 8.472, 19.197], [7.831, 10.002, 21.643], [3.993, 1.247, 22.14], [4.065, 1.474, 16.027], [1.328, 6.496, 23.235], [7.875, 1.249, 23.6], [10.36, 6.498, 21.841], [10.359, 2.998, 21.843], [7.91, 2.983, 19.462], [2.622, 4.747, 23.611], [1.328, 2.996, 23.236], [0.864, 8.62, 16.098], [5.907, 8.337, 15.908], [8.976, 1.23, 20.015], [7.875, 4.748, 23.598], [6.582, 2.995, 23.23], [3.777, 8.29, 19.941], [9.245, 4.747, 22.127], [2.618, 3.025, 19.511], [5.102, 4.713, 18.281], [7.761, 10.056, 19.51], [0.182, 1.246, 23.656], [3.706, 6.445, 18.064], [8.876, 9.759, 17.788], [5.436, 1.246, 23.661], [6.68, 3.252, 17.489], [6.568, 4.653, 19.689], [1.328, 9.995, 23.236], [0.181, 4.748, 23.657], [2.582, 6.5, 21.654], [1.085, 6.299, 17.827], [2.337, 5.486, 16.325], [9.024, 4.713, 20.083], [5.671, 1.43, 17.492], [10.358, 9.996, 21.844], [7.14, 1.074, 16.057], [3.54, 1.197, 20.111], [5.106, 9.996, 21.848], [6.582, 6.495, 23.229], [2.623, 1.25, 23.612], [5.435, 8.245, 23.661], [5.161, 8.149, 18.224], [9.245, 1.247, 22.128], [1.886, 1.228, 18.212], [2.58, 3.001, 21.652], [7.833, 6.5, 21.643], [7.656, 6.449, 19.54], [8.825, 7.786, 16.146], [2.623, 8.249, 23.609], [3.995, 8.246, 22.138], [9.041, 8.271, 19.91], [10.123, 8.059, 17.872], [5.435, 4.746, 23.661], [7.874, 8.248, 23.597], [2.172, 3.366, 15.14], [2.582, 10.046, 19.385], [7.636, 9.455, 16.135], [0.181, 8.245, 23.658], [5.106, 2.996, 21.848], [3.588, 9.505, 17.682], [6.582, 9.995, 23.23], [9.246, 8.246, 22.127], [9.349, 3.369, 17.889], [6.28, 9.913, 17.868], [6.519, 8.22, 19.697], [5.107, 6.495, 21.846], [3.993, 4.746, 22.139], [2.58, 10.002, 21.653], [3.785, 4.755, 19.957], [2.827, 9.15, 15.781], [4.296, 3.225, 14.47], [5.31, 6.376, 15.143], [10.185, 7.481, 14.58], [9.684, 1.924, 14.603], [6.377, 4.432, 14.264], [2.507, 2.279, 16.732], [8.356, 2.918, 16.049], [0.749, 5.733, 15.208], [8.927, 4.46, 14.559], [2.015, 3.845, 17.646], [6.58, 1.372, 19.339], [0.356, 5.905, 12.686], [9.147, 6.309, 18.205], [1.246, 4.734, 19.858], [6.266, 6.431, 17.844], [3.818, 5.197, 13.693], [0.408, 3.942, 13.786], [10.326, 4.828, 18.633], [7.8, 6.589, 13.51]]}, "structure_after_r2SCAN": {"cell_angstrom": [10.5, 10.5, 29.0], "elements": "O O O O O O Si O Si Si Si O O O O O Si Si Si O O O O O O Si Si Si O O O Si O O O O Si O O O O Si O O O O Si Si O O Si Si O O Si O O O O O Si Si Si Si O O O Si O O O Si O O Hf O O Hf O Hf O O O Hf O Hf O O O O Hf O Hf Hf Hf Hf O O O O O O Hf O O O Hf O Hf O O O O Hf O O Hf Hf O O O Hf O O Hf O Hf O O O Hf Hf O O O Hf Hf O O O O Hf O O Lu Lu Lu Lu O O Ga Lu O O O O O O O O O Lu Ga O", "tags": "10111001101101000101001001100010000101111001000010001111001111100101010121112212222122111221211121121122211112112222121221122112211122122111222111111111111111111111", "positions_angstrom": [[8.218, 2.639, 10.025], [5.072, 6.774, 6.637], [4.951, 7.0, 10.09], [8.02, 4.348, 11.918], [2.752, 9.993, 12.362], [7.881, 7.636, 6.299], [1.552, 8.604, 6.642], [7.536, 6.879, 10.841], [4.676, 5.421, 9.658], [4.148, 9.952, 6.474], [9.441, 0.574, 13.544], [2.852, 6.822, 11.972], [2.979, 3.093, 6.544], [5.549, 0.07, 12.114], [3.766, 5.393, 8.366], [9.77, 1.144, 8.731], [4.413, 2.364, 6.775], [7.018, 7.326, 12.304], [8.202, 1.289, 9.135], [4.237, 4.769, 11.058], [1.189, 4.68, 8.126], [5.832, 3.13, 6.467], [0.255, 0.28, 12.622], [2.469, 7.542, 7.506], [9.342, 5.638, 5.578], [1.258, 6.781, 11.633], [7.116, 10.413, 11.726], [9.357, 4.074, 6.025], [6.7, 7.83, 8.491], [0.802, 9.751, 7.505], [1.11, 6.607, 10.026], [0.252, 5.694, 8.987], [4.373, 0.968, 5.927], [9.897, 6.681, 7.986], [2.63, 5.498, 6.043], [6.248, 5.189, 9.208], [3.447, 0.871, 8.928], [10.329, 3.103, 11.764], [3.799, 0.667, 10.424], [4.548, 4.537, 16.088], [0.769, 8.278, 12.194], [7.42, 2.819, 6.747], [1.883, 1.278, 8.745], [3.834, 1.911, 12.778], [0.444, 3.66, 5.937], [4.423, 2.023, 8.364], [1.805, 4.212, 6.669], [0.62, 0.262, 8.745], [8.116, 0.853, 12.585], [3.784, 10.035, 8.067], [9.432, 7.019, 6.446], [6.34, 7.835, 6.913], [7.338, 8.887, 12.3], [9.687, 4.84, 9.848], [6.52, 6.755, 9.628], [3.545, 7.056, 15.372], [8.34, 2.939, 5.339], [7.462, 1.465, 7.68], [5.478, 6.819, 12.672], [7.502, 0.142, 10.12], [3.995, 0.568, 11.99], [9.145, 3.693, 10.88], [4.11, 5.878, 12.29], [3.541, 6.37, 7.092], [8.438, 3.956, 7.423], [9.104, 9.715, 14.364], [2.795, 9.296, 5.769], [7.89, 4.796, 13.447], [5.598, 9.187, 6.349], [0.87, 9.961, 10.184], [0.24, 7.899, 5.903], [1.199, 9.816, 11.774], [7.983, 2.803, 21.386], [4.401, 2.626, 18.076], [2.439, 6.364, 19.305], [1.396, 8.277, 18.973], [7.982, 9.804, 21.387], [4.144, 1.049, 21.884], [4.179, 1.288, 15.815], [1.479, 6.298, 22.979], [8.027, 1.051, 23.344], [10.511, 6.3, 21.585], [10.51, 2.8, 21.587], [8.059, 2.794, 19.224], [2.774, 4.549, 23.355], [1.479, 2.798, 22.979], [1.046, 8.468, 15.885], [6.081, 8.25, 15.64], [9.134, 1.047, 19.754], [8.026, 4.551, 23.342], [6.734, 2.798, 22.973], [3.929, 8.12, 19.695], [9.396, 4.55, 21.871], [2.737, 2.834, 19.275], [5.23, 4.51, 18.086], [7.903, 9.886, 19.27], [0.333, 1.049, 23.399], [3.839, 6.249, 17.874], [9.03, 9.61, 17.573], [5.587, 1.048, 23.404], [6.779, 3.068, 17.294], [6.72, 4.493, 19.452], [1.48, 9.798, 22.979], [0.332, 4.55, 23.401], [2.733, 6.302, 21.397], [1.218, 6.122, 17.599], [2.508, 5.328, 16.137], [9.176, 4.52, 19.826], [5.779, 1.232, 17.294], [10.509, 9.798, 21.588], [7.244, 0.927, 15.84], [3.687, 0.997, 19.852], [5.257, 9.799, 21.592], [6.733, 6.298, 22.972], [2.774, 1.052, 23.356], [5.586, 8.048, 23.404], [5.286, 7.976, 18.012], [9.397, 1.049, 21.872], [2.005, 1.036, 17.968], [2.732, 2.803, 21.396], [7.984, 6.303, 21.386], [7.799, 6.259, 19.283], [8.976, 7.645, 15.944], [2.774, 8.051, 23.353], [4.146, 8.049, 21.882], [9.194, 8.074, 19.645], [10.253, 7.888, 17.677], [5.586, 4.549, 23.404], [8.026, 8.05, 23.341], [2.308, 3.181, 14.942], [2.71, 9.862, 19.147], [7.787, 9.328, 15.933], [0.332, 8.048, 23.401], [5.257, 2.799, 21.592], [3.749, 9.352, 17.45], [6.734, 9.798, 22.974], [9.397, 8.049, 21.871], [9.472, 3.197, 17.639], [6.421, 9.736, 17.663], [6.668, 8.01, 19.446], [5.258, 6.298, 21.59], [4.144, 4.548, 21.883], [2.732, 9.805, 21.397], [3.917, 4.546, 19.726], [3.001, 9.012, 15.543], [4.472, 3.076, 14.358], [5.53, 6.234, 15.11], [10.354, 7.349, 14.41], [9.805, 1.856, 14.454], [6.565, 4.267, 14.223], [2.601, 2.092, 16.505], [8.404, 2.825, 15.837], [0.971, 5.602, 14.974], [9.102, 4.414, 14.428], [2.133, 3.665, 17.425], [6.724, 1.192, 19.12], [0.38, 5.818, 12.532], [9.282, 6.115, 17.948], [1.376, 4.547, 19.63], [6.371, 6.249, 17.522], [3.94, 5.044, 13.623], [0.558, 3.814, 13.65], [10.477, 4.643, 18.382], [7.859, 6.502, 13.446]]}, "run_times": ["melt and quench of 2 cells with the learned potential PET-MAD, 64 runs (164 atoms): 2,304 to 6,166 s each on 4 vCPUs (AMD EPYC, Intel Xeon).", "r²SCAN relaxation, 128 runs (164 atoms): 111 to 1,505 s each on 16 vCPUs (AMD EPYC, Intel Xeon).", "HSE06 single point, 4 runs (164 atoms): 470 to 1,416 s each on 16 vCPUs (AMD EPYC, Intel Xeon)."]}